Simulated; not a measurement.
{"formula": "Ba3MgPtO6", "space_group": "R-3c", "property": "refractive index and optical absorption", "method": {"name": "r²SCAN by independent particles, moved to HSE06's gap, without excitons, local fields, phonons or spin–orbit coupling", "program": "dft", "known_error": "In our tests on 54 crystals with direct gaps over 1.2 eV, it missed the refractive index measured below the gap by 3% on average, while Abbe numbers were about a quarter too high, and absorption near the edge was often only half the measured."}, "notes": ["If p, d or f levels of Pt form a band edge, spin–orbit coupling mixes them, which can brighten a weak or forbidden transition, though not one that parity forbids.", "If this gap lies between the filled and the empty d levels of Pt, excitations within that shell can absorb light far below it.", "The onsets share the error of HSE06's gap. We have no test on such crystals, and in our tests on nine compounds of Pd, Pt or Ir without moments, none an oxide, fluoride or chloride, HSE06 missed the measured gap by 0.3 eV on average, either way.", "The remaining notes are on the crystal's structure and ground state.", "In our tests on compounds of Rh, Ir, Pd, Pt or Au with oxygen or a halogen, the gap in r²SCAN was typically 30 to 50% narrower than HSE06's, which may itself be too wide.", "With spin–orbit coupling a gap in r²SCAN is usually too narrow, so it needn't be nearer the real one than the gap without."], "caution": "Some of these results are doubtful; see the notes after them.", "values": {"refractive_index_at_long_wavelengths": 2.08, "electronic_permittivity": 4.31, "refractive_index_at_589_nm": 2.13, "refractive_index_at_589_nm_by_polarisation": {"across c": 2.11, "along c": 2.17}, "birefringence_at_long_wavelengths": 0.059, "birefringence_at_589_nm": 0.068, "abbe_number": 29, "onset_of_direct_absorption_at_1_per_μm_eV": 4.53, "onset_above_band_gap_eV": 0.13, "onset_of_direct_absorption_at_10_per_μm_eV": 4.74, "direct_absorption_at_589_nm_per_μm": 0, "efficiency_of_an_ideal_solar_cell_0.5_μm_thick_by_direct_absorption_percent": 0.0}, "structure": {"cell": {"a": 10.156, "c": 11.356}, "sites": [["Ba", "18e", 0.3633, 0, 0.25], ["Mg", "6a", 0, 0, 0.25], ["Pt", "6b", 0, 0, 0], ["O", "36f", 0.0172, 0.1619, 0.3836]], "relaxed_in": "r²SCAN", "starting_structure": "a guess, made by putting other elements into another crystal's structure, and relaxing or resizing it with learned potentials"}, "ground_state": {"method": "r²SCAN", "program": "dft", "energy_above_hull_meV_per_atom": 0, "magnetic_order": "none"}, "notes_on_the_results": {"notes": ["Every transition is moved up by 1.31 eV, which makes the least direct gap 4.44 eV, as in HSE06. The band gap in HSE06 is 4.39 eV, and without phonons nothing is absorbed between the two.", "The transition across r²SCAN's least direct gap, at Γ, is forbidden or nearly so: its Kane energy 2|p|²/m is under 0.01 eV. The first transition at that point whose mean Kane energy is 1 eV or more lies 1.03 eV higher.", "Up to 11 eV, the mean ε₂, smoothed, has 5 peaks, of which the lowest in energy and the most prominent are 0.99 at 4.8 eV, 5.9 at 5.8 eV, 9.7 at 7.3 eV and 4.1 at 8.0 eV.", "Spin–orbit coupling, which is left out, narrows the least direct gap by 0.09 eV, and may move the onsets by as much."]}, "run_times": {"this_property": ["HSE06 single point with band energies (22 atoms, 3×3×3 k-mesh, bands at 4 k-points): 43 s on 16 vCPUs (AMD EPYC).", "r²SCAN single point with independent-particle optics, 2 runs (22 atoms, 54 k-points): 21 s (1 k-point for the optics, 76 empty bands) and 19 min (111 empty bands) on 4 vCPUs (AMD EPYC).", "Together these used 88 vCPU-minutes."]}}